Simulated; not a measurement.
{"formula": "Ti4SiAsN2", "space_group": "P-6m2", "property": "relaxed structure and formation energy", "method": {"name": "r²SCAN", "program": "dft", "known_error": "On compounds other than oxides and halides in our tests, it missed measured formation enthalpies by 0.06 eV per atom and volumes by 1.6% on average. Its competing phases and elements may have used any of our builds. Put on one zero, their energies agreed within 0.13 meV per atom in nine of ten, but about one magnetic run in fifty ended in another state."}, "notes": ["A learned potential took the relaxation's first steps, and DFT finished it. No distortion of lower symmetry was looked for, except any that an order of spins or orbitals brings, so the crystal may be unstable against one.", "The hull is built from a list of measured and predicted phases of these elements, in the same method. Most of those were relaxed by a learned potential and then loosely by DFT, which in a few left the potential's cell as it was.", "In our tests the cohesive energies of 22 transition metals missed by 0.4 eV per atom on average, and a compound carries its elements' errors in proportion.", "The states at the Fermi level are averaged over about 0.1 eV.", "A label such as Ti1 counts that element's sites, in the structure's order.", "Our list of phases has no other structure of this formula, so none was compared."], "structure": {"cell": {"a": 3.092, "c": 12.167}, "sites": [["Ti", "2g", 0, 0, 0.3468], ["Ti", "2h", "1/3", "2/3", 0.162], ["Si", "1a", 0, 0, 0], ["As", "1d", "1/3", "2/3", 0.5], ["N", "2i", "2/3", "1/3", 0.2547]], "relaxed_in": "r²SCAN", "before_relaxation": {"source": "a calculated one from the Open Quantum Materials Database", "space_group": "P-6m2", "cell": {"a": 3.089, "c": 12.243}, "sites": [["Ti", "2g", 0, 0, 0.3456], ["Ti", "2h", "1/3", "2/3", 0.1611], ["Si", "1a", 0, 0, 0], ["As", "1d", "1/3", "2/3", 0.5], ["N", "2i", "2/3", "1/3", 0.2533]]}}, "values": {"formation_energy_eV_per_atom": -1.34, "energy_above_hull_meV_per_atom": 95, "cohesive_energy_eV_per_atom": 5.82, "band_gap_eV": 0.0, "states_at_fermi_level_per_eV_per_atom": 0.43, "unenhanced_sommerfeld_coefficient_mJ_per_K2_per_mol_of_atoms": 1.01, "density_g_per_cm3": 5.32, "volume_Å3_per_atom": 12.59, "magnetic_order": "none", "dimensions_of_bonding": 3, "is_polar": false, "nearest_neighbours_Å": {"Ti–N": 2.11, "Ti–As": 2.58, "Ti–Si": 2.66}, "neighbours": {"Ti1": "3 N at 2.11 Å, 3 As at 2.58 Å and 9 Ti (3 at 2.87 and 6 at 3.09 Å) [TiN₃As₃ octahedron, angles 74 to 95°]", "Ti2": "3 N at 2.11 Å, 3 Si at 2.66 Å and 9 Ti (3 at 2.87 and 6 at 3.09 Å)", "Si": "6 Ti at 2.66 Å [distorted trigonal prism]", "As": "6 Ti at 2.58 Å and 6 As at 3.09 Å", "N": "6 Ti at 2.11 Å"}, "shortest_distances_of_other_pairs_Å": {"Si–Si": 3.09}, "lowest_mixture_of_other_formulas": [{"formula": "TiN", "space_group": "Fm-3m", "share_of_atoms": 0.5, "formation_energy_eV_per_atom": -1.943, "structure_is_from": "the Materials Project"}, {"formula": "TiAs", "space_group": "P6_3/mmc", "share_of_atoms": 0.25, "formation_energy_eV_per_atom": -1.06, "structure_is_from": "the Materials Project"}, {"formula": "TiSi", "space_group": "Pnma", "share_of_atoms": 0.25, "formation_energy_eV_per_atom": -0.796, "structure_is_from": "the Materials Project"}], "energy_above_that_mixture_meV_per_atom": 95}, "notes_on_the_results": {"notes": ["Through its 3 As and 3 N, Ti1 shares a face with 1 Ti, edges with 9 Ti, and corners with 9 Ti (Ti–N/As–Ti 140 to 180°). Through its 3 N, Ti2 shares edges with 3 Ti, and corners with 9 Ti (Ti–N–Ti 94 to 180°). That count leaves out Si.", "The formation energy is relative to ω-Ti (lower in r²SCAN than its usual form), diamond Si, black As (not its usual form) and N₂ molecules.", "No lower state came from starting with parallel or opposed spins."]}, "run_times": {"relaxation_and_ground_state": ["The learned potential PET-MAD, first guess at the structure, which DFT may not use (8 atoms): 12 s on 4 vCPUs (Intel Xeon).", "r²SCAN single point, 11 runs (8 atoms): from 7 s (363 k-points, light settings) to 15 s (1,024 k-points) on 4 vCPUs (AMD EPYC), summing to 1.9 min.", "r²SCAN single point, 2 runs (16 atoms, spin-polarised, light settings): 14 s (216 k-points) and 15 s (288 k-points) on 16 vCPUs (AMD EPYC).", "r²SCAN relaxation (8 atoms, 432 k-points, 5 steps): 12 s on 4 vCPUs (AMD EPYC).", "r²SCAN relaxation (8 atoms, 1,024 k-points, 4 steps): 10 s on 16 vCPUs (AMD EPYC).", "r²SCAN single point with band energies (8 atoms, 676 k-points, bands at 204 k-points): 22 s on 4 vCPUs (AMD EPYC).", "Together these used 21 vCPU-minutes."]}}